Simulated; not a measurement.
{"material": "NbSn₂ on AlN(000-1)", "family": "contacts to nitride semiconductors", "design": {"semiconductor": "AlN", "face": "(000-1)", "contact": "NbSn2"}, "name": "NbSn₂ on AlN(000-1)", "semiconductor": "AlN", "semiconductor_face": "(000-1)", "contact": "NbSn2", "contact_structure": "relaxed from COD 1528219", "contact_space_group": "Fddd", "spin": "none, so any magnetic order is left out", "terminating_element": null, "segregated_element": null, "method": "Periodic cells of alternating semiconductor and contact, each with two interfaces and its own orientation of the contact, which takes the strain. The learned potential PET-MAD chose each cell's endings and arrangement. Our DFT code then relaxed all but the semiconductor's middle in r²SCAN (PAW, 480 eV). A barrier joins r²SCAN's Fermi level to the bulk's HSE06 band edges through the electrostatic potential in that middle, with spin–orbit coupling in the valence edge. It is the named face's, and the interface energy is the mean of that face's and the opposite one's. The interface energy is against the bulk semiconductor and the strained contact, whose strain energy is the learned potential's, at the chemical potentials given, which are in the middle of any range that is left free, and against the pure element for any added atoms. That with no reservoir has each cell at the potentials that favour it least, of those that the two crystals allow. A relaxation has settled once its forces are under 0.12 eV/Å and the next step promises under 0.03 eV, or once they are under 0.35 eV/Å and two steps have gained under 0.03 eV.", "check_against_measurements": {"summary": "This method failed its comparison with measurements on such contacts. Against published electron barriers of 13 contacts on GaN and AlN, it was 1.16 eV off (root mean square), though studies of n-type and p-type layers differ by more than that among themselves. Within one study, the difference between two contacts was 1.00 eV off, which is worse than the 0.42 eV of predicting none. AlGaN₂, BN, most compounds and interface energies are unchecked. That comparison came before the search was made to favour stoichiometric faces, and a rerun of most of its cases was still worse than predicting none. The calculated gaps of GaN and AlN are 3.15 and 5.61 eV, against a measured 3.43 (Liu et al., MRS Proceedings) and 6.02 (Physical Review B 82, 075208, 2010). So these values are this method's, and aren't known to be a real contact's.", "properties": {}}, "notes": ["with one cell, the barrier is that of the arrangement found, and another search could give a different one", "on this polar face the barrier is rough, as the potential's slope in the semiconductor's middle is followed in a straight line to the face", "every interface is clean and at 0 K; the search lets the outer 3 to 4 Å of each crystal mix, which for a reactive metal can take up most or all of the contact, as that may be only 11 Å thick", "the search is short and can miss the lowest arrangement, and the barriers have no image lowering or band bending", "the k-mesh is shifted to leave out the zone's centre, so states at a band's very edge aren't sampled; a negative barrier means that the Fermi level lies in the band, and its size is rough", "VASP supplied the band edges' small steps from the k-mesh to the true extrema, and the spin–orbit shift", "in choosing the cells, any more or less N than a stoichiometric face has was priced at whichever end of the semiconductor's range of chemical potentials favours it least", "the search could add or remove outer atoms, so the element that meets the contact needn't be the one that usually ends this face"], "electron_barrier_eV": 1.9, "hole_barrier_eV": 3.71, "hse06_band_gap_eV": 5.61, "interface_energy_J_per_m2": 2.05, "interface_energy_with_no_reservoir_J_per_m2": 2.1, "values_are": "means over the cells", "cells_without_a_result": 0, "barrier_standard_error_eV": 0.27, "barrier_standard_error_is": "from the 0.27 eV by which such a contact's cells usually scatter", "chemical_potentials_against_the_elements_eV": {"Al": -1.63, "N": -1.63, "Nb": -0.3, "Sn": -0.15}, "cells": [{"contact_face": "(001)", "contact_strains_percent": [-5.6, -5.7], "area_angstrom2": 25.1, "formula": "Al27N27Nb6Sn11", "electron_barrier_eV": 1.9, "hole_barrier_eV": 3.71, "interface_energy_J_per_m2": 2.05, "rough_electron_barrier_at_the_opposite_face_eV": 1.98, "k_mesh": [6, 6, 1], "largest_force_eV_per_angstrom": 0.223, "relaxation_settled": true, "thickest_mixed_layer_angstrom": 0.0, "contact_atoms": 17, "contact_atoms_over_3.6_angstrom_from_the_semiconductors": 12, "structure_from_the_learned_potential": {"lattice_angstrom": [[4.659, 2.69, 0.0], [-4.659, 2.69, 0.0], [-1.96, 0.367, 37.562]], "species": ["Nb", "Nb", "Sn", "Sn", "Sn", "Al", "Al", "Al", "N", "N", "N", "Al", "Al", "Al", "N", "N", "N", "Al", "Al", "Al", "N", "N", "N", "Al", "Al", "Al", "N", "N", "N", "Al", "Al", "Al", "N", "N", "N", "Al", "Al", "Al", "N", "N", "N", "Al", "Al", "Al", "N", "N", "N", "Al", "Al", "Al", "N", "N", "N", "Al", "Al", "Al", "N", "N", "N", "Nb", "Nb", "Sn", "Sn", "Sn", "Sn", "Nb", "Nb", "Sn", "Sn", "Sn", "Sn"], "cartesian_positions_angstrom": [[-0.753, 4.053, -15.481], [-3.083, 2.708, -15.447], [1.578, 2.709, -14.784], [-0.003, 0.064, -12.998], [-1.508, 2.667, -12.997], [0.005, 5.372, -10.312], [-1.554, 2.696, -10.312], [1.556, 2.689, -9.758], [-1.522, 0.913, -9.656], [-3.106, 3.553, -9.646], [-0.026, 3.599, -9.646], [-1.504, 0.923, -7.716], [-3.105, 3.531, -7.712], [-0.047, 3.613, -7.712], [1.555, 2.689, -7.289], [0.001, 5.379, -7.148], [-1.551, 2.688, -7.148], [-1.552, 2.689, -5.234], [0.001, -0.001, -5.234], [1.555, 2.69, -5.274], [1.553, 0.905, -4.706], [-1.561, 0.891, -4.705], [0.009, 3.58, -4.706], [1.553, 0.897, -2.781], [-1.553, 0.897, -2.781], [0.0, 3.586, -2.781], [-1.553, 2.69, -2.193], [0.0, 0.0, -2.193], [1.553, 2.69, -2.193], [-1.553, 2.69, -0.294], [0.0, 0.0, -0.294], [1.553, 2.69, -0.294], [1.553, 0.897, 0.294], [-1.553, 0.897, 0.294], [0.0, 3.586, 0.294], [1.553, 0.897, 2.193], [-1.553, 0.897, 2.193], [0.0, 3.586, 2.193], [-1.553, 2.69, 2.781], [0.0, 0.0, 2.781], [1.553, 2.69, 2.781], [-1.553, 2.692, 4.671], [-0.001, 0.0, 4.668], [1.556, 2.689, 4.668], [1.548, 0.896, 5.289], [-1.553, 0.899, 5.288], [0.004, 3.585, 5.282], [0.009, 3.586, 7.157], [-1.551, 0.9, 7.168], [1.542, 0.896, 7.168], [-1.55, 2.71, 7.775], [-0.015, 5.365, 7.799], [1.565, 2.686, 7.798], [-1.562, 2.766, 9.628], [1.61, 2.67, 9.666], [-0.042, 5.339, 9.674], [-1.536, 0.987, 10.29], [-3.175, 3.543, 10.293], [0.069, 3.545, 10.357], [-0.142, 1.911, 11.907], [-2.942, 1.822, 12.017], [2.423, 1.738, 13.062], [0.43, 4.403, 14.557], [-1.159, 1.726, 14.572], [1.956, 1.729, 16.139], [-0.382, 0.385, 17.054], [-0.38, 3.077, 17.09], [-2.71, 1.732, 18.066], [-1.169, 4.427, 19.56], [0.404, 1.724, 19.558], [-2.711, 1.731, 21.053]]}, "structure_relaxed_in_r2scan": {"lattice_angstrom": [[4.659, 2.69, 0.0], [-4.659, 2.69, 0.0], [-1.569, 0.351, 37.536]], "species": ["Nb", "Nb", "Sn", "Sn", "Sn", "Al", "Al", "Al", "N", "N", "N", "Al", "Al", "Al", "N", "N", "N", "Al", "Al", "Al", "N", "N", "N", "Al", "Al", "Al", "N", "N", "N", "Al", "Al", "Al", "N", "N", "N", "Al", "Al", "Al", "N", "N", "N", "Al", "Al", "Al", "N", "N", "N", "Al", "Al", "Al", "N", "N", "N", "Al", "Al", "Al", "N", "N", "N", "Nb", "Nb", "Sn", "Sn", "Sn", "Sn", "Nb", "Nb", "Sn", "Sn", "Sn", "Sn"], "cartesian_positions_angstrom": [[-0.696, 4.098, -15.402], [-3.03, 2.761, -15.374], [1.637, 2.76, -14.313], [0.05, 0.11, -12.938], [-1.456, 2.703, -12.941], [0.013, 5.37, -10.279], [-1.559, 2.705, -10.28], [1.553, 2.69, -10.256], [-1.556, 0.895, -9.68], [-3.109, 3.601, -9.65], [0.009, 3.578, -9.655], [-1.557, 0.895, -7.768], [-3.108, 3.594, -7.753], [0.006, 3.581, -7.755], [1.557, 2.692, -7.155], [-0.003, 5.379, -7.178], [-1.554, 2.689, -7.178], [-1.552, 2.688, -5.275], [-0.002, 0.002, -5.274], [1.553, 2.691, -5.263], [1.554, 0.895, -4.683], [-1.553, 0.896, -4.68], [-0.002, 3.589, -4.682], [1.553, 0.897, -2.781], [-1.553, 0.897, -2.781], [0.0, 3.586, -2.781], [-1.553, 2.69, -2.193], [0.0, 0.0, -2.193], [1.553, 2.69, -2.193], [-1.553, 2.69, -0.294], [0.0, 0.0, -0.294], [1.553, 2.69, -0.294], [1.553, 0.897, 0.294], [-1.553, 0.897, 0.294], [0.0, 3.586, 0.294], [1.553, 0.897, 2.193], [-1.553, 0.897, 2.193], [0.0, 3.586, 2.193], [-1.553, 2.69, 2.781], [0.0, 0.0, 2.781], [1.553, 2.69, 2.781], [-1.554, 2.691, 4.683], [-0.002, 0.001, 4.68], [1.552, 2.69, 4.681], [1.548, 0.896, 5.27], [-1.554, 0.898, 5.27], [0.002, 3.587, 5.266], [0.002, 3.588, 7.166], [-1.554, 0.898, 7.174], [1.544, 0.896, 7.174], [-1.553, 2.703, 7.747], [-0.012, 5.372, 7.765], [1.557, 2.688, 7.76], [-1.561, 2.763, 9.637], [1.603, 2.661, 9.661], [-0.052, 5.345, 9.673], [-1.553, 0.985, 10.243], [-3.177, 3.547, 10.238], [0.068, 3.546, 10.282], [-0.103, 1.879, 11.897], [-2.987, 1.817, 11.949], [2.599, 1.732, 13.071], [0.819, 4.439, 14.676], [-0.7, 1.732, 14.633], [2.392, 1.76, 16.068], [0.046, 0.42, 17.095], [0.049, 3.106, 17.194], [-2.284, 1.765, 18.124], [-0.728, 4.449, 19.64], [0.834, 1.763, 19.641], [-2.27, 1.761, 21.21]]}}], "run_times": ["structure search with the learned potential PET-MAD (71 atoms): 505 s on 16 vCPUs (AMD EPYC).", "r²SCAN relaxation in our DFT code (71 atoms): 833 s on 16 vCPUs (Intel Xeon).", "r²SCAN single point in our DFT code (71 atoms): 188 s on 16 vCPUs (Intel Xeon)."]}